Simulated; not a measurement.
{"formula": "LaGeS3", "space_group": "Pna2_1", "property": "electric field gradients and quadrupole couplings", "method": {"name": "r²SCAN", "program": "dft", "known_error": "These runs use's own PAW data, which differ from the ground state's."}, "notes": ["The gradients are for atoms at rest. Vzz is the tensor's principal value of largest size. A coupling is the size of eQVzz/h, for the isotope's tabulated quadrupole moment Q (Stone, IAEA, INDC(NDS)-0833, 2021). A site's number counts its element's sites in the structure's order."], "caution": "Some of these results are doubtful; see the notes after them.", "structure": {"cell": {"a": 7.864, "b": 6.453, "c": 9.048}, "sites": [["La", "4a", 0.109, 0.0409, 0], ["Ge", "4a", 0.0677, 0.5248, 0.2286], ["S", "4a", 0.0275, 0.4024, 0.4844], ["S", "4a", 0.1728, 0.8377, 0.2982], ["S", "4a", 0.1862, 0.8395, 0.6944]], "relaxed_in": "r²SCAN", "starting_structure": "a calculated one from the Alexandria database"}, "values": {"sites": {"La": {"Vzz_1e21_V_per_m2": 7.69, "asymmetry": 0.74, "Vzz_axis": "along b", "isotope": "139La", "quadrupole_coupling_size_MHz": 38.3, "highest_NQR_line_MHz": 7.74}, "Ge": {"Vzz_1e21_V_per_m2": 4.83, "asymmetry": 0.88, "isotope": "73Ge", "quadrupole_coupling_size_MHz": 22.9, "highest_NQR_line_MHz": 3.56}, "S1": {"Vzz_1e21_V_per_m2": 16.6, "asymmetry": 0.15, "isotope": "33S", "quadrupole_coupling_size_MHz": 27.9, "highest_NQR_line_MHz": 14.0}, "S2": {"Vzz_1e21_V_per_m2": 10.0, "asymmetry": 0.2, "isotope": "33S", "quadrupole_coupling_size_MHz": 16.8, "highest_NQR_line_MHz": 8.45}, "S3": {"Vzz_1e21_V_per_m2": 11.5, "asymmetry": 0.43, "isotope": "33S", "quadrupole_coupling_size_MHz": 19.3, "highest_NQR_line_MHz": 9.95}}}, "ground_state": {"method": "r²SCAN", "program": "dft", "energy_above_hull_meV_per_atom": 122, "magnetic_order": "none"}, "notes_on_the_results": {"notes": ["At Ge, S1, S2 and S3, a coarser mesh of k-points may change the gradient by up to a quarter, or by 0.04 × 10²¹ V/m² where it is small.", "Where the asymmetry is near 1, Vzz's sign and axis say little.", "The remaining notes are on the crystal's structure and ground state.", "Another structure of this formula, one from Alexandria in space group P2_1/c, lies 101 meV per atom below the crystal.", "The ground state's bands, in r²SCAN, touch or overlap only slightly, and that functional can close a real gap."]}, "run_times": {"this_property": ["r²SCAN single point with electric field gradients (20 atoms, 420 k-points): 4.6 min on 4 vCPUs (Intel Xeon).", "r²SCAN single point with electric field gradients on a coarser k-mesh as a check (20 atoms, 200 k-points): 80 s on 4 vCPUs (Intel Xeon).", "Together these used 24 vCPU-minutes."]}}